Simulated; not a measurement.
{"formula": "PF5", "space_group": "I4/m", "property": "spin–orbit splittings at the band edges", "method": {"name": "r²SCAN with spin–orbit coupling", "program": "our DFT code", "known_error": "In our tests on 11 semiconductors with no atom heavier than tellurium, r²SCAN's split-off energies were typically 5% under the measured ones (in Carrier and Wei, arXiv:cond-mat/0403409), while its gaps are usually too narrow, and its spin splittings have had only one test against measurement (Sakano et al., arXiv:1205.3005)."}, "notes": ["The bands, and so the gap, were made self-consistent with spin–orbit coupling, with no atom moved.", "The crystal has an inversion, which with time reversal keeps every level twofold, so no band's spins are split.", "Coordinates of k are in the reciprocal axes of the conventional cell.", "The remaining notes are on the crystal's structure and ground state.", "The gap of a halide in r²SCAN+rVV10 is typically 25 to 35% too narrow, by our tests."], "values": {"r²SCAN_gap_without_the_coupling_eV": 7.41, "r²SCAN_gap_with_the_coupling_eV": 7.41, "valence_top_at": "near k = (0.71, 0.26, 0.02)", "conduction_bottom_at": "Γ", "valence_spin_splitting_meV": 0, "valence_spin_splitting_coefficient_α_eV_Å": 0, "conduction_spin_splitting_meV": 0, "conduction_spin_splitting_coefficient_α_eV_Å": 0}, "structure": {"cell": {"a": 6.125, "c": 3.584}, "sites": [["P", "2a", 0, 0, 0], ["F", "2b", 0, 0, 0.5], ["F", "8h", 0.0617, 0.2473, 0]], "relaxed_in": "r²SCAN+rVV10", "starting_structure": "a guess, made by putting other elements into another crystal's structure, and relaxing or resizing it with learned potentials"}, "ground_state": {"method": "r²SCAN+rVV10", "program": "our DFT code", "energy_above_hull_meV_per_atom": 131, "magnetic_order": "none"}, "repeats": [{"of": "a study of the band edges with spin–orbit coupling", "report": ["VASP calculated the crystal again in r²SCAN with spin–orbit coupling, self-consistently and with no atom moved. VASP's levels were taken at the k-points of our DFT code's edges. The bands without the coupling are our DFT code's.", "Band gap with the coupling: 7.34 eV, indirect, from a point near k = (0.71, 0.26, 0.02) to Γ. Here k is in the reciprocal axes of the conventional cell.", "Without the coupling, neither edge is a threefold level that lies clear of the other bands, so no split-off energy is given.", "The crystal has an inversion, which with time reversal keeps every level twofold, so no band's spins are split."]}], "notes_on_the_results": {"notes": ["Without the coupling, neither edge is a threefold level that lies clear of the other bands, so no split-off energy is given.", "The remaining notes are on the crystal's structure and ground state.", "The crystal lies 131 meV per atom above another structure of this formula, one from the Materials Project in space group P6_3/mmc, made of separate PF₅ molecules."]}, "run_times": {"this_property": ["Our DFT code, r²SCAN single point, 2 runs (6 atoms): 5 s (160 k-points) and 6 s (648 k-points) on 4 vCPUs (AMD EPYC).", "Our DFT code, r²SCAN single point with band energies, 2 runs (6 atoms, 160 k-points): 5 s (bands at 16 k-points) and 7 s (bands at 113 k-points) on 4 vCPUs (AMD EPYC).", "Our DFT code, r²SCAN+SOC single point with band energies (6 atoms, 160 k-points, with a search for the band edges over many further k-points): 6 s on 16 vCPUs (AMD EPYC).", "Together these used 3.1 vCPU-minutes."]}}